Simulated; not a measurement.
{"formula": "Ge3TeSe2", "space_group": "P3m1", "property": "doping limits", "method": {"name": "r²SCAN+rVV10 supercells of the charged native defects, at one k-point, corrected for their size, and set against HSE06's band edges", "program": "VASP 6.6.1, with our DFT code for the band edges and the permittivity, and pydefect 0.10.1 for the correction", "known_error": "Where two crystals' limits differed by 0.75 eV or more, the one with the lower value had reached the higher measured carrier density in 26 of 26 p-type pairs, mostly against three oxides, and 36 of 47 n-type ones, and in wide gaps the limits can be too hopeful by 0.7 eV or more."}, "notes": ["The limits are from vacancies of Ge, Te and Se; interstitial Ge, Te and Se; the antisites Se on Ge, Te on Ge, Ge on Se and Ge on Te. Net charges are in brackets, with any spin. With its electrons paired, each is taken at its usual charges. Unpaired electrons are tried where one of those states has a level for them. A listed state needn't be the defect's stable one anywhere in the gap, and at a high charge may include carriers that the host traps beside it. The supercell has 54 atoms, and its images lie 12.0 Å apart. There, at one mean-value k-point, away from Γ, VASP relaxed 34 defect structures with PBEsol, and then, with r²SCAN+rVV10, each defect's best at each charge that it held. A relaxation stops, often at its first step in the second functional, once it is predicted to gain under 4 meV more in the first or 8 meV in the second, and that gain is counted. One that runs out of steps may have up to 50 meV left. The size correction (after Kumagai and Oba) uses a static permittivity of 35 to 99 by axis.", "A limit is the Fermi level at which the first of these native defects costs nothing, and says nothing of whether a dopant dissolves or is shallow.", "The remaining notes are on the crystal's structure and ground state.", "Without spin–orbit coupling, a narrow gap in r²SCAN+rVV10 of a compound of Sb, Te, Hg or Tl can be too wide as well as too narrow.", "With spin–orbit coupling a gap in r²SCAN+rVV10 is usually too narrow, so it needn't be nearer the real one than the gap without."], "caution": "Some of these results are doubtful; see the notes after them.", "structure": {"cell": {"a": 4.007, "c": 10.456}, "sites": [["Ge", "1a", 0, 0, 0], ["Ge", "1b", "1/3", "2/3", 0.323], ["Ge", "1c", "2/3", "1/3", 0.6801], ["Te", "1a", 0, 0, 0.4702], ["Se", "1b", "1/3", "2/3", 0.8038], ["Se", "1c", "2/3", "1/3", 0.1246]], "relaxed_in": "r²SCAN+rVV10", "starting_structure": "a calculated one from the Open Quantum Materials Database"}, "values": {"host_band_gap_eV": 0.69, "p_type_limit_above_valence_band_eV": -0.48, "n_type_limit_below_conduction_band_eV": 0.56, "growth_for_these_limits": "the best for each doping"}, "ground_state": {"method": "r²SCAN+rVV10", "program": "our DFT code", "energy_above_hull_meV_per_atom": 55, "magnetic_order": "none"}, "notes_on_the_results": {"notes": ["Aligned by the mean electrostatic potential, HSE06's valence-band top lies 0.06 eV below r²SCAN+rVV10's, and its conduction-band bottom 0.09 eV above r²SCAN+rVV10's, whose gap is 0.54 eV with the supercell's settings. These values leave out spin–orbit coupling, which narrows the ground state's gap by 0.12 eV. The chemical potentials are bounded by the crystal's competing phases, calculated in our DFT code with r²SCAN+rVV10 at 0 K. Any lower form of its own formula is ignored. These energies put the crystal 55 meV per atom above its competing phases of other formulas, so it is taken as level with them, which narrows the chemical potentials' range or fixes them. No growth is in equilibrium with so unstable a crystal. Its own atoms' chemical potentials are on average 0.06 eV higher than those that are used, and one element's may be many times that, which could shift a limit either way.", "p-type limit: −0.48 eV, counted from the valence-band top into the gap, and so inside the band. Only with the Fermi level there would Te on Ge (2+) cost nothing. This is with chemical potentials, counted from the elements at 0 K, of 0.00 eV for Ge, −0.14 eV for Te and −0.48 eV for Se, in equilibrium with elemental Ge, solid GeSe from Alexandria and solid GeTe from Alexandria. The limit depends on how stable solid GeTe really is, for which only a predicted structure was used.", "In that growth, with the Fermi level at the valence-band top, the formation energies, in the order in which the donors would pin it, are 0.96 eV for Te on Ge (2+), 1.26 eV for Se on Ge (2+), 1.49 eV for the Se vacancy (2+), 1.85 eV for interstitial Ge (2+), 1.87 eV for the Te vacancy (2+), 1.28 eV for Te on Ge (+, spin 1/2), 1.44 eV for Se on Ge (+, spin 1/2) and 2.36 eV for interstitial Ge (+, spin 1/2). Te on Ge (2+) has 3 Te at 2.84 to 2.93 Å and 3 Se at 3.19 to 3.32 Å, where Ge had 3 Te at 2.78 Å and 3 Se at 3.11 Å.", "n-type limit: 0.56 eV, counted from the conduction-band bottom into the gap. With the Fermi level there, the Ge vacancy (2−) costs nothing. This is in the same growth.", "In that growth, with the Fermi level at the conduction-band bottom, the formation energies, in the order in which the acceptors would pin it, are −1.11 eV for the Ge vacancy (2−), −0.09 eV for the Se vacancy (3−, spin 1/2), −0.09 eV for the Te vacancy (3−, spin 1/2), 0.07 eV for Ge on Se (2−), 0.08 eV for Ge on Te (2−), 0.12 eV for the Se vacancy (2−), 0.17 eV for the Te vacancy (2−), 1.92 eV for interstitial Se (2−), 2.60 eV for interstitial Te (2−), 2.53 eV for interstitial Se (−, spin 1/2) and 2.97 eV for interstitial Te (−, spin 1/2). Around the Ge vacancy (2−), its 3 nearest Te (at first 2.78 Å away) move about 0.05 Å inwards, and its 3 nearest Se (at first 3.11 Å away) move by under 0.05 Å on average.", "Interstitial Ge (4+) and interstitial Ge (3+) are left out, since each doesn't hold that charge here, and takes electrons from the valence band or from distant atoms. Whether a defect holds a charge was tested only in PBEsol or r²SCAN, so a state that is left out might be held with the Fermi level between r²SCAN's band edge and HSE06's. The p-type limit lies beyond r²SCAN's own band edge, so such a state could pin the Fermi level sooner. A hole or an electron in a wide orbital that is made of a band's own states is taken to move with that band's edge from r²SCAN to HSE06. The formation energies above include that change, which is 0.12 eV for Se on Ge (2+), 0.06 eV for Se on Ge (+, spin 1/2), 0.06 eV for Te on Ge (+, spin 1/2) and 0.06 eV for interstitial Se (−, spin 1/2)."]}, "run_times": {"this_property": ["Our DFT code, r²SCAN single point, 2 runs (6 atoms): 5 s (72 k-points) and 8 s (243 k-points) on 4 vCPUs.", "Our DFT code, r²SCAN single point with band energies (6 atoms, 192 k-points, bands at 124 k-points): 11 s on 16 vCPUs (Intel Xeon).", "Our DFT code, r²SCAN single point with band energies, 2 runs (6 atoms, 192 k-points): 6 s (bands at 15 k-points) and 14 s (bands at 39 k-points) on 4 vCPUs.", "Our DFT code, HSE06 single point with band energies, 2 runs (6 atoms, 144 k-points): 58 s (bands at 1 k-point) and 1.9 min (bands at 5 k-points) on 16 vCPUs.", "Our DFT code, r²SCAN single point with band energies (6 atoms, 144 k-points, bands at 4 k-points): 9 s on 4 vCPUs (Intel Xeon Platinum 8488C).", "Our DFT code, r²SCAN DFPT Γ-point phonons, permittivity and Born charges with their ground state (6 atoms, 243 k-points, 1,125-point k-mesh for the density and further k-points of its own for the field's response): 12 min on 4 vCPUs (Intel Xeon Platinum 8488C).", "pydefect, finite-size charge corrections, 53 runs: 2 to 3 s each on 4 vCPUs, summing to 1.9 min.", "Its runs, timed or not, include those on the perfect crystal, and any on an element, but not those behind its hull of competing phases."]}}